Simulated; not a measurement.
{"formula": "BiRhO3", "space_group": "Pnma", "property": "orbital make-up of the electronic states", "method": {"name": "r²SCAN, with Löwdin's projections of the states", "program": "our DFT code", "known_error": "In our tests on 61 crystals, our DFT code and VASP agreed within 0.05 eV on a centre and 1 point on a share nine times in ten, but another choice of orbitals often changes a share by 10 to 60% of itself, and typically moves a centre by 0.1 eV, or by 0.3 for an early metal's d and 0.7 for a metal's p."}, "notes": ["Our DFT code projects the states on free atoms' orbitals, made orthogonal by Löwdin's method, and our own script averages over energy, so counts and shares are approximate.", "A shell's centre is the mean energy of the middle 80% of its filled states, over all its element's atoms, and its marks are the means around their 10% and 90% points. Its count includes its share of the bonds, so a formally empty shell has one too.", "What a shell has below the lowest energy that is counted, as in the 2s bands of N, O and F, is left out, so its count can be short.", "Energies are from the valence-band top, and states are counted down to −12 eV, or −17 for Bi 6s. A shell may have gaps between its marks, so its centre is a mean and needn't be a level. Weight in a distant band can pull a mark far out, and the centre too.", "The shares of the highest filled and the lowest empty state are means over any states that are degenerate with them. Those within 0.3 eV can differ, since a flatter band nearby can outweigh that state.", "The rest of the states lies in shells that aren't named, such as most elements' outer s, or in no orbital, as between the atoms. Most metals' empty p shells aren't projected on, so their neighbours' counts and shares take in part of that weight.", "These states are calculated without spin–orbit coupling, which would split Bi 6p.", "The remaining notes are on the crystal's structure and ground state.", "A real form can lie above another if it is made at high pressure or temperature. DFT can also misrank two forms, as r²SCAN puts rutile above anatase, and hcp Co above bcc.", "The ground state's two gaps alone don't show whether spin–orbit coupling has inverted the bands."], "caution": "The crystal's structure or ground state is in some doubt; see the notes after the results.", "structure": {"cell": {"a": 5.853, "b": 7.756, "c": 5.361}, "sites": [["Bi", "4c", 0.0632, 0.25, 0.4846], ["Rh", "4a", 0, 0, 0], ["O", "4c", 0.4589, 0.25, 0.618], ["O", "8d", 0.1865, 0.5428, 0.6723]], "relaxed_in": "r²SCAN", "starting_structure": "a calculated one from the Materials Project"}, "values": {"filled_shells": {"Bi 6s": {"electrons_per_atom": 1.8, "centre_eV": -9.16, "lower_mark_eV": -11.3, "upper_mark_eV": -2.1}, "Bi 6p": {"electrons_per_atom": 1.3, "centre_eV": -5.16, "lower_mark_eV": -6.9, "upper_mark_eV": -1.5}, "Rh 4d": {"electrons_per_atom": 7.4, "centre_eV": -2.72, "lower_mark_eV": -6.5, "upper_mark_eV": -0.6}, "O 2p": {"electrons_per_atom": 4.9, "centre_eV": -4.36, "lower_mark_eV": -6.9, "upper_mark_eV": -1.4}}, "shares_within_0.3_eV_of_the_valence_band_top_percent": {"Rh 4d": 48, "O 2p": 42, "Bi 6s": 4, "Bi 6p": 3, "the rest": 2}, "shares_within_0.3_eV_of_the_conduction_band_bottom_percent": {"Rh 4d": 63, "O 2p": 21, "Bi 6p": 5, "Bi 6s": 1, "the rest": 9}, "shares_of_the_highest_filled_state_percent": {"O 2p": 47, "Rh 4d": 43, "Bi 6s": 5, "Bi 6p": 3, "the rest": 2}, "shares_of_the_lowest_empty_state_percent": {"Rh 4d": 68, "O 2p": 17, "Bi 6p": 5, "the rest": 9}}, "ground_state": {"method": "r²SCAN", "program": "our DFT code", "energy_above_hull_meV_per_atom": 26, "magnetic_order": "none"}, "notes_on_the_results": {"notes": ["The remaining notes are on the crystal's structure and ground state.", "Another structure of this formula, one built by analogy with a form of CaRhO₃, in space group Cmcm, lies 25 meV per atom below the crystal.", "In our tests on compounds of Rh, Ir, Pd, Pt or Au with oxygen or a halogen, so narrow a gap in r²SCAN was typically 45 to 65% narrower than HSE06's, which may itself be too wide."]}, "run_times": {"this_property": ["Our DFT code, r²SCAN single point with density of states (20 atoms, 120 k-points, 770-point k-mesh for the density of states): 27 s on 16 vCPUs (AMD EPYC)."]}}